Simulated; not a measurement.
{"what": "The passage of one V atom through monolayer 1H-WS₂ with two S vacancies, one in each face and as close as they can be.", "series": ["Metals through monolayer 1H-WS₂ with two S vacancies, one in each face and as close as they can be (the metal changes)", "V through openings in monolayer 1H-WS₂ (the opening changes)", "V through sheets with two chalcogen vacancies, one in each face and as close as they can be (the sheet changes)"], "method": "Plane-wave PAW DFT in our DFT code, with a smooth cutoff about 390 eV, Gaussian smearing of 0.01 eV, a dipole correction and a search for lower electronic states at each minimum and top. Structures, and every value that names no other method, are from r²SCAN+rVV10 on Γ alone, at its own lattice constant. The values of HSE06+rVV10, rev-vdW-DF2, RPBE are single points at those structures, and not their own minima or saddles. HSE06's rVV10 has our DFT code's own fitted damping. RPBE has no dispersion. Each value under energies includes the change that r²SCAN+rVV10 gave on a Γ-centred 3×3 k-mesh. The periodic cell is neutral, with one guest, and the sheet free-standing, with no substrate, metal film or field. Energies are static, with no zero-point or thermal terms, and with collinear spin and no spin–orbit coupling.", "search": "The learned potential PET-MAD-S 1.6 proposed the structures: it dropped the atom on up to ten spots of each face (or of one, where they're alike) and put it at 16 random places in the sheet, all within 2.4 Å of the defect's middle, and relaxed 11 ways through, of which 2 had their minima relaxed in DFT. The minima and tops given here were then relaxed in r²SCAN+rVV10, with every atom free and the cell fixed, the tops by a climbing elastic band. The atom was also dropped into the widest channel in r²SCAN+rVV10 itself. The path is the lowest over all those hops, which may be joined through copies by symmetry. Hops that looked far lower than the highest weren't climbed. No path was tried on which the atom stays behind in place of one of the sheet's, so a lower route may exist.", "lab_check": "The barriers are unchecked, as we found no measured one for a metal's passage through a known opening. Against related measurements, mostly on supported sheets or bulk crystals, r²SCAN+rVV10 missed two of our marks. Taking a top under the free atom's energy plus 0.3 eV as passable, it gave 4 of 5 reported outcomes (3 of them inferred with DFT's help), but not the only one that was blocked, Au at bilayer silica. For K on graphene it gave a binding 46% (0.46 eV) stronger, and a height just over 7% lower, than those on graphite, against marks of 25% and 7%. It met our marks on 6 bond lengths in graphene's holes (1.2% off on average; 4 are EXAFS fits of N-doped carbon powders) and on adatoms' sites and magnetism (5 of 6 right, but not Co's site).", "known_errors": "The search can miss a lower path or minimum. A second one, with other random starts and twice the effort, moved 5 of 58 random cases' barriers by over 0.1 eV: one down by 0.4 eV (53%), and four up by 8 to 14%. Another learned potential led DFT to a barrier over 0.1 eV lower in 2 of 27 (by 4 to 5%), and to such a deeper minimum in 1 of 28 (by 7% of its binding). Cells about twice as large moved 10 barriers by 0.05 eV on average (1.5% of their mean, but 45% of the smallest), and their binding energies by up to 7%, though the cases that depend most on the k-mesh weren't among them. In 4 cases VASP, on the same structures, differed by up to 0.02 eV in the barrier (at most 8%) and up to 0.13 eV in the binding energy (29% of that one).", "definitions": "A minimum counts if the guest has pulled none of the sheet's atoms from its place and lies within 3.2 Å of the defect's axis, or else only where no other was found. A landing is the lowest such one that an atom dropped from that side relaxed into, which can lie within the sheet, or at which the proposed paths stopped at over 2.1 Å from the middle on that side, if the way from there has the same top. A barrier is the path's top over that landing, so it leaves out the energy to get away again afterwards. The binding energy is the free atom's and the empty sheet's, less that of the deepest minimum that counts, which needn't lie on the path. A height is over the sheet's middle plane, as that lies about the atom. The solid metal is bcc V.", "empty_sheet": {"cell": "W27S52", "unstrained_lattice_constant_A": 3.17, "faces_are_alike": true, "widest_straight_channel_radius_to_the_nuclei_A": 1.73, "cell_moment_muB": {"r²SCAN+rVV10": 0.0, "HSE06+rVV10": 0.0, "rev-vdW-DF2": 0.0, "RPBE": 0.0}, "highest_filled_and_lowest_empty_level_from_the_upper_vacuum_eV": {"r²SCAN+rVV10": [-5.91, -4.51], "HSE06+rVV10": [-6.19, -4.34]}, "about": "This is the lowest form that was found from starts near the plain cut. One whose atoms have hopped to other sites could be lower.", "largest_move_as_the_opening_relaxed_A": 0.19}, "free_atom_moment_muB": {"r²SCAN+rVV10": 5.0, "HSE06+rVV10": 5.0, "rev-vdW-DF2": 5.0, "RPBE": 5.0}, "energies": {"barrier_from_above_eV": {"r²SCAN+rVV10": 3.28, "HSE06+rVV10": 3.62, "rev-vdW-DF2": 2.96, "RPBE": 3.33}, "binding_energy_eV": {"r²SCAN+rVV10": 3.5, "HSE06+rVV10": 3.3, "rev-vdW-DF2": 3.79, "RPBE": 3.04}, "top_over_the_free_atom_eV": {"r²SCAN+rVV10": -0.22, "HSE06+rVV10": 0.33, "rev-vdW-DF2": -0.84, "RPBE": 0.29}, "deepest_minimum_over_the_solid_metal_eV": {"r²SCAN+rVV10": 1.41}, "top_over_the_solid_metal_eV": {"r²SCAN+rVV10": 4.69}, "deepest_minimum_over_an_adatom_on_the_perfect_sheet_eV": {"r²SCAN+rVV10": -1.55, "HSE06+rVV10": -1.77, "rev-vdW-DF2": -1.59, "RPBE": -1.49}, "top_over_an_adatom_on_the_perfect_sheet_eV": {"r²SCAN+rVV10": 1.72, "HSE06+rVV10": 1.85, "rev-vdW-DF2": 1.37, "RPBE": 1.83}}, "agreement": {"barrier_from_above": "The 4 functionals span 0.66 eV (20% of r²SCAN+rVV10's value), and agree on the sign.", "binding_energy": "The 4 functionals span 0.75 eV (21% of r²SCAN+rVV10's value), and agree on the sign.", "top_over_the_free_atom": "The 4 functionals span 1.17 eV (532% of r²SCAN+rVV10's value), and differ in sign."}, "rates": {"about": "log₁₀ of the passages a second of an atom at the upper landing, by Arrhenius's law with an assumed, and not calculated, attempt frequency of 10¹³ per second. It leaves out getting away on the far side, and the atom's leaving by easier ways.", "at_100_C": {"r²SCAN+rVV10": -31.3, "HSE06+rVV10": -35.9, "rev-vdW-DF2": -27.0, "RPBE": -32.0, "spread_in_decades": 8.9}, "at_400_C": {"r²SCAN+rVV10": -11.6, "HSE06+rVV10": -14.1, "rev-vdW-DF2": -9.2, "RPBE": -11.9, "spread_in_decades": 4.9}}, "landing_from_above": {"height_A": 1.9, "nearest_neighbours_A": {"W": [2.54, 2.54, 2.62]}, "guest_hirshfeld_moment_muB": 1.38, "guest_bader_charge_e": 0.89, "largest_move_of_a_sheet_atom_A": 0.09, "cell_moment_muB": {"r²SCAN+rVV10": 1.0, "HSE06+rVV10": 1.0, "rev-vdW-DF2": 1.0, "RPBE": 1.0}, "highest_filled_and_lowest_empty_level_from_the_upper_vacuum_eV": {"r²SCAN+rVV10": [-5.28, -4.13], "HSE06+rVV10": [-5.54, -3.86]}}, "top_of_the_path": {"height_A": -0.37, "nearest_neighbours_A": {"W": [2.16, 2.16, 2.65, 2.72], "S": [2.52, 2.52]}, "guest_hirshfeld_moment_muB": 0.24, "guest_bader_charge_e": 0.63, "sheet_bonds_opened": ["W–W from 2.84 to 4.20 Å"], "largest_move_of_a_sheet_atom_A": 0.68, "cell_moment_muB": {"r²SCAN+rVV10": 1.0, "HSE06+rVV10": 1.0, "rev-vdW-DF2": 1.0, "RPBE": 1.0}, "highest_filled_and_lowest_empty_level_from_the_upper_vacuum_eV": {"r²SCAN+rVV10": [-5.55, -5.26], "HSE06+rVV10": [-5.85, -5.14]}, "energy_of_bending_the_sheet_alone_eV": 4.39}, "path": {"about": "From above to below, in r²SCAN+rVV10, without the finer mesh. Energies count from the landing from above, and the images' include the smearing's entropy.", "steps": [{"minimum_eV": 0.0, "height_A": 1.9, "nearest_neighbours_A": {"W": [2.54, 2.54, 2.62]}}, {"hop": "climbed", "top_eV": 3.27, "images_height_A": [1.9, 1.73, 1.14, 0.3, -0.37, -0.93, -1.5, -1.87, -1.9], "images_eV": [0.0, 0.28, 1.76, 3.26, 3.27, 2.32, 0.65, 0.1, 0.0], "images_cell_moment_muB": [1.0, 1.0, 1.0, 1.0, 1.0, 1.0, 1.0, 1.0, 1.0]}, {"minimum_eV": 0.0, "height_A": -1.9, "nearest_neighbours_A": {"W": [2.54, 2.54, 2.62]}}], "crosses_this_far_from_the_axis_A": 1.1, "higher_paths_tops_eV": [3.41]}, "structures": {"about": "Cartesian positions in Å, from r²SCAN+rVV10, of the guest and of 24 of the sheet's atoms about its way.", "cell": [[14.265, 8.236, 0.0], [-14.265, 8.236, 0.0], [0.0, 0.0, 17.0]], "empty": ["W 3.12 -1.80 0.00", "W 1.42 0.82 0.00", "S 3.05 0.02 1.56", "S 3.05 0.02 -1.56", "W -1.42 0.82 0.00", "W -3.15 3.62 0.00", "S -1.54 2.64 1.56", "S -1.54 2.64 -1.56", "W 0.00 3.60 0.00", "S 1.54 2.64 1.56", "S 1.54 2.64 -1.56", "W -1.56 -4.54 0.00", "W -3.12 -1.80 0.00", "S -1.51 -2.65 1.56", "S -1.51 -2.65 -1.56", "W 1.56 -4.54 0.00", "W 0.00 -1.64 0.00", "S 1.51 -2.65 1.56", "S 1.51 -2.65 -1.56", "S -4.73 -2.73 1.56", "S -4.73 -2.73 -1.56", "W -4.71 0.92 0.00", "S -3.05 0.02 1.56", "S -3.05 0.02 -1.56"], "landing_from_above": ["V -0.10 -0.06 1.88", "W 3.14 -1.81 -0.01", "W 1.46 0.84 -0.01", "S 3.06 0.00 1.57", "S 3.10 -0.01 -1.57", "W -1.48 0.85 -0.05", "W -3.15 3.63 -0.01", "S -1.54 2.65 1.54", "S -1.54 2.71 -1.59", "W 0.00 3.63 -0.01", "S 1.53 2.65 1.57", "S 1.54 2.69 -1.57", "W -1.57 -4.54 0.00", "W -3.14 -1.82 -0.02", "S -1.52 -2.64 1.56", "S -1.57 -2.69 -1.59", "W 1.57 -4.55 -0.01", "W 0.00 -1.71 -0.05", "S 1.53 -2.66 1.54", "S 1.58 -2.69 -1.59", "S -4.73 -2.73 1.56", "S -4.75 -2.74 -1.56", "W -4.71 0.91 0.00", "S -3.04 0.00 1.55", "S -3.11 -0.01 -1.59"], "top_of_the_path": ["V -0.96 -0.55 -0.39", "W 3.19 -1.90 0.01", "W 1.37 0.79 0.01", "S 3.01 -0.04 1.54", "S 3.01 -0.04 -1.53", "W -1.75 1.42 -0.01", "W -3.22 3.82 0.00", "S -1.62 2.99 1.69", "S -1.65 3.02 -1.68", "W -0.05 3.72 0.01", "S 1.47 2.63 1.54", "S 1.47 2.62 -1.53", "W -1.56 -4.57 -0.01", "W -3.24 -1.87 -0.05", "S -1.50 -2.68 1.49", "S -1.48 -2.70 -1.61", "W 1.70 -4.69 0.00", "W 0.35 -2.22 -0.01", "S 1.78 -2.90 1.69", "S 1.79 -2.94 -1.68", "S -4.75 -2.74 1.58", "S -4.78 -2.76 -1.62", "W -4.74 0.93 -0.01", "S -3.07 0.04 1.49", "S -3.08 0.07 -1.61"]}, "run_times": ["relaxation with r²SCAN+rVV10 in our DFT code (3 atoms): 5 s on 8 vCPUs (AMD EPYC).", "starting structures, relaxed by the learned potential PET-MAD-S 1.6 (79 atoms): 45 s on 4 vCPUs (AMD EPYC).", "r²SCAN+rVV10 relaxations in our DFT code, with searches for lower electronic states, 19 runs (79 to 80 atoms): 65 to 718 s each on 16 vCPUs (AMD EPYC, Intel Xeon).", "a search for resting places and paths, by the learned potential PET-MAD-S 1.6 (80 atoms): 1,800 s on 8 vCPUs (AMD EPYC).", "r²SCAN+rVV10 climbing elastic band in our DFT code, with a search for lower electronic states at its top, 4 runs (80 atoms): 644 to 2,180 s each on 16 vCPUs (AMD EPYC, Intel Xeon).", "single points in our DFT code, with searches for lower electronic states, by r²SCAN+rVV10, rev-vdW-DF2, RPBE, 4 runs (1 to 80 atoms): 229 to 493 s each on 16 vCPUs (AMD EPYC, Intel Xeon).", "HSE06+rVV10 single point in our DFT code, started from r²SCAN+rVV10's, with searches for lower electronic states, 4 runs (1 to 80 atoms): 19 to 38 s each on one H200.", "single points in our DFT code, with searches for lower electronic states, by r²SCAN+rVV10 (79 atoms): 179 s on 16 vCPUs (AMD EPYC).", "r²SCAN+rVV10 relaxation of the solid metal in our DFT code (1 atoms): 21 s on 8 vCPUs (AMD EPYC)."]}